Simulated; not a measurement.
{"formula": "Pb2Te2O7", "space_group": "Cm", "property": "electric field gradients and quadrupole couplings", "method": {"name": "r²SCAN", "program": "dft", "known_error": "In our tests on 74 crystals, 83 quadrupole couplings of various elements lay typically 10% from the measured ones, and within 25% four times in five, though small ones can be far off."}, "notes": ["The gradients are for atoms at rest. Vzz is the tensor's principal value of largest size. A coupling is the size of eQVzz/h, for the isotope's tabulated quadrupole moment Q (Stone, IAEA, INDC(NDS)-0833, 2021). A site's number counts its element's sites in the structure's order.", "Spin–orbit coupling is left out, which can move the gradients at and beside Pb and Te. In our tests it moved some heavy elements' by next to nothing, and Bi's in Bi₂Se₃ by over half.", "We haven't compared a gradient at Pb with measurement, so the known error doesn't cover it.", "The remaining notes are on the crystal's structure and ground state.", "The gap in r²SCAN is typically 20 to 30% too narrow, by our tests.", "With spin–orbit coupling a gap in r²SCAN is usually too narrow, so it needn't be nearer the real one than the gap without."], "structure": {"cell": {"a": 7.771, "b": 9.103, "c": 5.343, "beta": 92.16}, "sites": [["Pb", "4b", 0, 0.2142, 0], ["Te", "2a", 0.2126, 0, 0.4557], ["Te", "2a", 0.6749, 0, 0.5465], ["O", "2a", 0.1121, 0, 0.7671], ["O", "2a", 0.4363, 0, 0.6561], ["O", "2a", 0.9878, 0, 0.2876], ["O", "4b", 0.237, 0.3475, 0.7601], ["O", "4b", 0.272, 0.1699, 0.291]], "relaxed_in": "r²SCAN", "starting_structure": "a calculated one from the Alexandria database"}, "values": {"sites": {"Pb": {"Vzz_1e21_V_per_m2": 7.72, "asymmetry": 0.51}, "Te1": {"Vzz_1e21_V_per_m2": 12.0, "asymmetry": 0.07}, "Te2": {"Vzz_1e21_V_per_m2": -48.7, "asymmetry": 0.47}, "O1": {"Vzz_1e21_V_per_m2": 14.6, "asymmetry": 0.64, "Vzz_axis": "towards a neighbouring Te", "isotope": "17O", "quadrupole_coupling_size_MHz": 9.07, "highest_NQR_line_MHz": 2.55}, "O2": {"Vzz_1e21_V_per_m2": 11.8, "asymmetry": 0.54, "Vzz_axis": "at 24° to its shortest bond (to Te)", "isotope": "17O", "quadrupole_coupling_size_MHz": 7.33, "highest_NQR_line_MHz": 2.09}, "O3": {"Vzz_1e21_V_per_m2": 9.76, "asymmetry": 0.1, "Vzz_axis": "towards a neighbouring Te", "isotope": "17O", "quadrupole_coupling_size_MHz": 6.04, "highest_NQR_line_MHz": 1.81}, "O4": {"Vzz_1e21_V_per_m2": 11.8, "asymmetry": 0.42, "Vzz_axis": "towards a neighbouring Te", "isotope": "17O", "quadrupole_coupling_size_MHz": 7.29, "highest_NQR_line_MHz": 2.12}, "O5": {"Vzz_1e21_V_per_m2": 14.6, "asymmetry": 0.18, "Vzz_axis": "towards a neighbouring Te", "isotope": "17O", "quadrupole_coupling_size_MHz": 9.02, "highest_NQR_line_MHz": 2.69}}}, "ground_state": {"method": "r²SCAN", "program": "dft", "energy_above_hull_meV_per_atom": 76, "magnetic_order": "none"}, "notes_on_the_results": {"notes": ["By Löwdin's projections, O1's p orbital along the axis of Vzz holds 1.42 electrons, and the two across it 1.80 each on average; O2's p orbital along the axis of Vzz holds 1.46 electrons, and the two across it 1.79 each on average; O5's p orbital along the axis of Vzz holds 1.42 electrons, and the two across it 1.80 each on average. These counts move charge from anions to cations, so they compare only between sites with like neighbours, and to about 0.03 electron. In our tests such counts followed large changes of a gradient, but not always those of about 10%."]}, "run_times": {"this_property": ["r²SCAN single point with electric field gradients (11 atoms, 200 k-points): 40 s on 4 vCPUs (Intel Xeon).", "r²SCAN single point (11 atoms, 200 k-points): 66 s on 4 vCPUs (Intel Xeon).", "Together these used 7.1 vCPU-minutes."]}}